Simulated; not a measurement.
{"formula": "U3O8", "space_group": "Cmcm", "property": "phonon spectrum", "method": {"name": "harmonic phonons by finite displacements in r²SCAN+U", "program": "The DFT code for the forces and phonopy 4.13 for the interpolation, with our own scripts for the force constants and sums", "known_error": "In our tests of r²SCAN on magnetic insulators, mostly with a U, the highest optical frequency at Γ, without any longitudinal shift, was typically 1% from the measured one and at worst 35% (17 crystals), and the entropy, which lacks the spins' part, up to 22% too low (4)."}, "notes": ["The force constants are from frozen waves at 6 distinct wavevectors, on a superlattice that is at least 13 Å across.", "The LO–TO splitting is from Born charges and ε∞ found by perturbation theory with PBEsol+U, on the crystal as relaxed in PBEsol+U, with a U of 4 eV on uranium, so the longitudinal modes and the highest frequency are less sure than the rest.", "The optical frequencies at Γ are without the shift of the longitudinal modes.", "The sums over the modes are given whether or not the crystal survives to each temperature, and leave out anharmonicity, thermal expansion and the spins' part.", "An instability between the calculated wavevectors could be missed, as could a weak one to a uniform strain.", "The Debye temperature is that of a Debye spectrum with the same mean frequency, and can lie far from the usual one, which rests on the sound waves.", "The dispersion's lines are in the reciprocal axes of the conventional cell, and run from Γ up to the wave that doubles the primitive cell. A point with * is interpolated, which is least sure for the lowest branches, and can make a real mode imaginary. At ζ = 0 the longitudinal modes have their shift for that direction.", "Wavevectors q are in the reciprocal axes of the conventional cell. After ≡ comes the shortest equivalent one.", "The vibrations are calculated without spin–orbit coupling, which can shift them with such heavy atoms.", "The remaining notes are on the crystal's structure and ground state.", "The ground state's moments on uranium are the spins alone, without the orbital moments that spin–orbit coupling brings. The real moments on uranium, and their order, may be quite different, or they may vanish.", "In our tests on UO₂, CeO₂ and CeF₃, the gap in r²SCAN+U was about 1 to 3 eV too narrow (against the measured gaps in Chen and Kaltsoyannis, J. Phys. Chem. C 126, 11426, 2022; Lukens et al., Chemical Science, 2023; and Itoh et al., Journal of Luminescence, 2009).", "With spin–orbit coupling a gap in r²SCAN+U is usually too narrow, so it needn't be nearer the real one than the gap without.", "r²SCAN+U can choose the wrong magnetic order, or give one to a crystal that really has none."], "caution": "The crystal's structure or ground state is in some doubt; see the notes after the results.", "structure": {"cell": {"a": 7.084, "b": 11.513, "c": 8.336}, "sites": [["U", "4c", 0, 0.0113, 0.25], ["U", "4c", 0, 0.3332, 0.25], ["U", "4c", 0, 0.6509, 0.25], ["O", "4a", 0, 0, 0], ["O", "4c", 0, 0.8308, 0.25], ["O", "8f", 0, 0.3486, 0.5216], ["O", "8g", 0.1818, 0.1896, 0.25], ["O", "8g", 0.1826, 0.4779, 0.25]], "relaxed_in": "r²SCAN+U (U = 1 eV on uranium)", "starting_structure": "a measured one from the Crystallography Open Database"}, "values": {"has_imaginary_modes": false, "highest_frequency_cm-1": 854, "optical_frequencies_at_gamma_cm-1": [35, 52, 54, 56, 68, 72, 81, 93, 113, 113, 122, 130, 137, 141, 160, 164, 172, 181, 186, 186, 192, 206, 206, 214, 220, 221, 223, 228, 235, 238, 242, 260, 264, 271, 272, 294, 299, 303, 314, 316, 323, 325, 330, 330, 345, 351, 406, 408, 408, 423, 428, 445, 453, 454, 477, 486, 631, 646, 715, 726, 778, 797, 814], "highest_longitudinal_frequency_at_gamma_cm-1": 853, "frequencies_at_zone_boundary_cm-1": {"q = (0, 0, 1/2)": [29, 29, 35, 35, 49, 49, 114, 114, 119, 119, 121, 121, 124, 124, 144, 144, 151, 151, 156, 156, 167, 167, 173, 173, 191, 191, 203, 203, 213, 213, 233, 233, 249, 249, 276, 276, 284, 284, 290, 290, 305, 305, 324, 324, 330, 330, 342, 342, 380, 380, 408, 408, 419, 419, 453, 453, 479, 479, 539, 539, 757, 757, 777, 777, 848, 848], "q = (1/2, 1/2, 0)": [43, 47, 62, 66, 78, 82, 86, 98, 99, 101, 111, 120, 125, 134, 144, 151, 151, 152, 167, 173, 178, 185, 186, 199, 203, 212, 220, 221, 226, 231, 232, 235, 240, 248, 253, 260, 264, 270, 272, 278, 280, 303, 305, 317, 320, 321, 323, 345, 362, 376, 383, 428, 433, 440, 460, 463, 526, 526, 634, 642, 655, 697, 708, 769, 799, 814], "q = (1, 0, 0) ≡ (0, 1, 0)": [50, 52, 54, 56, 69, 71, 82, 83, 88, 90, 98, 125, 128, 130, 159, 162, 164, 167, 170, 172, 180, 181, 184, 190, 212, 215, 218, 220, 220, 223, 231, 235, 237, 237, 239, 241, 253, 264, 266, 266, 266, 294, 310, 318, 320, 320, 322, 345, 379, 380, 425, 427, 428, 446, 501, 503, 504, 511, 582, 637, 638, 646, 732, 776, 828, 838], "q = (1, 0, 1/2) ≡ (0, 1, 1/2)": [72, 72, 82, 82, 87, 87, 111, 111, 111, 111, 128, 128, 132, 132, 135, 135, 159, 159, 170, 170, 175, 175, 188, 188, 194, 194, 220, 220, 223, 223, 227, 227, 228, 228, 239, 239, 239, 239, 292, 292, 297, 297, 302, 302, 319, 319, 351, 351, 379, 379, 406, 406, 434, 434, 503, 503, 505, 505, 526, 526, 681, 681, 795, 795, 832, 832], "q = (1/2, 1/2, 1/2)": [82, 82, 89, 89, 94, 94, 111, 111, 115, 115, 122, 122, 132, 132, 142, 142, 156, 156, 171, 171, 172, 172, 179, 179, 198, 198, 205, 205, 221, 221, 234, 234, 238, 238, 253, 253, 275, 275, 287, 287, 298, 298, 306, 306, 321, 321, 353, 353, 361, 361, 379, 379, 443, 443, 452, 452, 528, 528, 561, 561, 716, 716, 775, 775, 814, 814]}, "dispersion_cm-1": {"(ζ, 0, 0)": {"ζ = 0": [0, 0, 0, 35, 54, 56, 68, 72, 77, 81, 93, 113, 113, 125, 130, 141, 160, 164, 172, 172, 181, 186, 186, 192, 206, 206, 214, 221, 223, 228, 235, 237, 242, 248, 260, 264, 271, 272, 294, 299, 303, 314, 316, 324, 325, 330, 331, 345, 351, 406, 408, 423, 428, 445, 453, 453, 477, 486, 631, 638, 646, 715, 726, 778, 797, 814], "ζ = 1/2*": [37, 57, 59, 61, 72, 76, 85, 90, 100, 102, 104, 111, 118, 125, 145, 161, 163, 171, 173, 175, 183, 190, 194, 196, 200, 201, 218, 222, 226, 228, 232, 236, 238, 248, 255, 261, 266, 266, 270, 272, 272, 297, 311, 312, 313, 317, 320, 324, 354, 386, 400, 427, 435, 444, 458, 473, 530, 531, 634, 642, 650, 686, 723, 773, 796, 807], "ζ = 1": [50, 52, 54, 56, 69, 71, 82, 83, 88, 90, 98, 125, 128, 130, 159, 162, 164, 167, 170, 172, 180, 181, 184, 190, 212, 215, 218, 220, 220, 223, 231, 235, 237, 237, 239, 241, 253, 264, 266, 266, 266, 294, 310, 318, 320, 320, 322, 345, 379, 380, 425, 427, 428, 446, 501, 503, 504, 511, 582, 637, 638, 646, 732, 776, 828, 838]}, "(0, ζ, 0)": {"ζ = 0": [0, 0, 0, 35, 52, 54, 56, 68, 72, 81, 93, 113, 113, 122, 130, 137, 141, 161, 164, 172, 181, 186, 186, 196, 206, 206, 214, 220, 221, 223, 228, 238, 242, 249, 261, 264, 271, 272, 294, 299, 303, 316, 323, 325, 330, 330, 333, 345, 406, 408, 408, 423, 428, 445, 453, 454, 475, 486, 585, 631, 646, 715, 740, 797, 804, 841], "ζ = 1/2*": [27, 33, 58, 62, 66, 70, 78, 78, 86, 87, 105, 106, 113, 132, 139, 139, 146, 153, 160, 169, 178, 183, 183, 196, 209, 211, 219, 220, 222, 223, 224, 244, 245, 251, 257, 257, 263, 273, 276, 278, 282, 306, 316, 319, 319, 338, 344, 346, 372, 381, 415, 426, 428, 447, 484, 485, 487, 499, 583, 633, 644, 677, 739, 775, 829, 836], "ζ = 1": [50, 52, 54, 56, 69, 71, 82, 83, 88, 90, 98, 125, 128, 130, 159, 162, 164, 167, 170, 172, 180, 181, 184, 190, 212, 215, 218, 220, 220, 223, 231, 235, 237, 237, 239, 241, 253, 264, 266, 266, 266, 294, 310, 318, 320, 320, 322, 345, 379, 380, 425, 427, 428, 446, 501, 503, 504, 511, 582, 637, 638, 646, 732, 776, 828, 838]}, "(0, 0, ζ)": {"ζ = 0": [0, 0, 0, 35, 52, 54, 56, 68, 72, 81, 93, 113, 113, 122, 130, 137, 141, 160, 164, 172, 181, 186, 192, 198, 206, 210, 214, 220, 221, 223, 228, 235, 238, 243, 260, 264, 271, 277, 299, 303, 309, 314, 316, 323, 325, 330, 330, 345, 351, 406, 408, 408, 423, 445, 453, 454, 477, 486, 499, 646, 715, 726, 778, 797, 814, 853], "ζ = 1/4*": [16, 18, 34, 48, 50, 53, 68, 91, 101, 104, 107, 116, 119, 122, 129, 138, 146, 153, 158, 167, 170, 186, 190, 192, 201, 202, 206, 208, 210, 218, 235, 235, 237, 252, 268, 273, 275, 279, 295, 299, 307, 310, 324, 324, 328, 330, 330, 344, 354, 408, 408, 409, 422, 429, 453, 453, 477, 483, 504, 601, 731, 752, 774, 791, 827, 854], "ζ = 1/2": [29, 29, 35, 35, 49, 49, 114, 114, 119, 119, 121, 121, 124, 124, 144, 144, 151, 151, 156, 156, 167, 167, 173, 173, 191, 191, 203, 203, 213, 213, 233, 233, 249, 249, 276, 276, 284, 284, 290, 290, 305, 305, 324, 324, 330, 330, 342, 342, 380, 380, 408, 408, 419, 419, 453, 453, 479, 479, 539, 539, 757, 757, 777, 777, 848, 848]}}, "density_of_states": {"bin_width_cm-1": 50, "percent_of_modes": [1, 12, 11, 13, 15, 10, 10, 4, 5, 3, 3, 1, 1, 2, 2, 3, 3, 0]}, "mean_frequency_cm-1": 295, "mean_frequency_by_element_cm-1": {"U": 153, "O": 348}, "debye_temperature_of_the_mean_frequency_K": 565, "widest_gap_cm-1": 0, "zero_point_energy_meV_per_atom": 54.8, "vibrational_free_energy_meV_per_atom": {"50 K": 54, "100 K": 52, "200 K": 40, "298 K": 19, "600 K": -84, "1000 K": -276}, "vibrational_entropy_J_per_K_mol_atoms": {"50 K": 2.0, "100 K": 6.9, "200 K": 16.6, "298 K": 24.2, "600 K": 39.8, "1000 K": 52.1}, "isochoric_heat_capacity_J_per_K_mol_atoms": {"50 K": 4.2, "100 K": 10.4, "200 K": 17.4, "298 K": 20.5, "600 K": 23.6, "1000 K": 24.4}, "isochoric_specific_heat_at_298_K_J_per_g_K": 0.268, "mean_on_site_force_constant_N_per_m": {"U": 482, "O": 150}, "rms_displacement_along_one_axis_at_298_K_Å": {"U": 0.06, "O": 0.11}, "rms_displacement_along_one_axis_at_0_K_Å": {"U": 0.025, "O": 0.065}, "rms_displacement_by_axis_at_298_K_Å": {"U": {"a": 0.067, "b": 0.055, "c": 0.057}, "O": {"a": 0.114, "b": 0.105, "c": 0.111}}}, "measured": ["Measured on U3O8 (Amm2): heat capacity 237 J/(mol K), or 21.5 J/(K·mol of atoms) (298.15 K).", "Measured on UO2.667 (alloy, α, Amm2): heat capacity 18.99 cal/(mol K) (298.15 K, adiabatic calorimetry).", "Measured on U3O8 (Amm2): heat capacity 59.8 cal/(mol K) (276 to 314 K, mean over the temperature range).", "Measured on U3O8 (alpha): standard entropy 282.59 J/(mol K) (298 K).", "Measured on U3O8 (alpha): standard entropy 25.69 J/(K·mol of atoms) (298 K).", "Measured on U3O8 (α, Amm2): standard entropy 67.53 cal/(mol K) (298 K, low-temperature calorimetry)."], "ground_state": {"method": "r²SCAN+U", "program": "dft", "energy_above_hull_meV_per_atom": 0, "magnetic_order": "antiferromagnetic"}, "notes_on_the_results": {"notes": ["The zone's boundary is listed only where a wave doubles the cell. The softest mode there has 69% of its kinetic energy on U and 31% on O, and moves the atoms mostly along a. O moves furthest.", "The spectrum has no gap wider than 6 cm⁻¹.", "The forces are those of its calculated antiferromagnetic order at 0 K.", "The remaining notes are on the crystal's structure and ground state.", "The ground state's band edges weren't searched for again with spin–orbit coupling, so its gap with that may be too wide."]}, "run_times": {"this_property": ["r²SCAN+U single point, 40 runs (44 atoms, 64 k-points, spin-polarised): 77 s to 37 min each on 16 vCPUs, summing to 6.0 h.", "r²SCAN+U single point, 59 runs (88 atoms, 32 k-points, spin-polarised): 7.6 to 41 min each on 32 vCPUs, summing to 18 h.", "PBEsol+U single point, 2 runs (44 atoms, 18 k-points, spin-polarised): 2.4 to 4.8 min each on 4 vCPUs (Intel Xeon).", "PBEsol+U single point (44 atoms, 72 k-points, spin-polarised): 89 s on 16 vCPUs (Intel Xeon).", "PBEsol+U search for the lowest filling of the orbitals (44 atoms, 4 k-points, spin-polarised, light settings): 11 min on 4 vCPUs (Intel Xeon).", "PBEsol+U relaxation (44 atoms, 18 k-points, spin-polarised, 6 steps): 5.4 min on 16 vCPUs (Intel Xeon).", "PBEsol+U single point with band energies, 2 runs (44 atoms, 72 k-points, spin-polarised): 90 s (bands at 5 k-points) and 1.9 min (bands at 60 k-points) on 16 vCPUs.", "PBEsol+U DFPT permittivity and Born charges with their ground state (44 atoms, 24 k-points, spin-polarised): 38 min on 16 vCPUs (Intel Xeon).", "phonopy, phonon spectrum and thermal properties from given force constants (22 atoms): 4 s on 4 vCPUs (AMD EPYC).", "phonopy, phonon density of states from given force constants (22 atoms): 2 s on 4 vCPUs (AMD EPYC).", "phonopy, phonon dispersion from given force constants (22 atoms): 1 s on 4 vCPUs (AMD EPYC).", "Together these used 690 vCPU-hours."]}}